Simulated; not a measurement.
{"formula": "TlMgMnTe3", "space_group": "P2_1/m", "property": "Bader charges", "method": {"name": "r²SCAN+rVV10, with Bader's analysis of the density", "program": "our DFT code", "known_error": "In our tests on over 100 crystals, our DFT code's and VASP's mean charges of an element differed by 0.01 e in the median, and by about 0.3 e at most, in perchlorates, where our DFT code's match a calculation with all the electrons."}, "notes": ["Sites are numbered by element in the order of the structure's list, and are given only where an element's atoms differ by 0.05 e or more.", "A Bader charge is not an oxidation state: in a salt it's usually smaller, and in an alloy it also counts how the atoms share the space.", "Our own script averages the atoms' charges, and gives any maximum of the density on a bond between two like atoms of a non-metal or metalloid to those atoms.", "The values leave out spin–orbit coupling.", "The remaining notes are on the crystal's structure and ground state.", "The ground state's band edges weren't searched for again with spin–orbit coupling, so its gap with that may be too wide. The ground state's two gaps alone don't show whether spin–orbit coupling has inverted the bands.", "r²SCAN+rVV10 can choose the wrong magnetic order, or give one to a crystal that really has none."], "caution": "The crystal's structure or ground state is in some doubt; see the notes after the results.", "structure": {"cell": {"a": 7.777, "b": 4.125, "c": 12.054, "beta": 108.25}, "sites": [["Tl", "2e", 0.2042, 0.25, 0.1881], ["Mg", "2e", 0.3964, 0.25, 0.8795], ["Mn", "2e", 0.8352, 0.25, 0.3888], ["Te", "2e", 0.4117, 0.25, 0.6506], ["Te", "2e", 0.7617, 0.25, 0.0343], ["Te", "2e", 0.9452, 0.25, 0.6341]], "relaxed_in": "r²SCAN+rVV10", "starting_structure": "a calculated one from the Alexandria database"}, "values": {"mean_charges_e": {"Tl": 0.5, "Mg": 1.6, "Mn": 0.93, "Te": -1.01}, "charges_of_unlike_sites_e": {"Te1": -0.89, "Te2": -1.41, "Te3": -0.72}, "mean_basin_volumes_Å3": {"Tl": 30.8, "Mg": 7.3, "Mn": 14.6, "Te": 43.6}}, "ground_state": {"method": "r²SCAN+rVV10", "program": "our DFT code", "energy_above_hull_meV_per_atom": 58, "magnetic_order": "antiferromagnetic"}, "notes_on_the_results": {"notes": ["The remaining notes are on the crystal's structure and ground state.", "Against the structure on which the magnetic orders were first compared, the lowest one's relaxation strains the crystal by up to 2.5% and shifts atoms by up to 0.12 Å.", "Calculated moments can open a gap as narrow as this crystal's in one that is really a metal, as r²SCAN's do in TaSe₂, though a real gap may also be wider."]}, "run_times": {"this_property": ["Our DFT code, r²SCAN+rVV10 single point with Bader charges (24 atoms, 120 k-points, spin-polarised): 2.9 min on 16 vCPUs (Intel Xeon)."]}}